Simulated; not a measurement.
{"formula": "C15H20Cl2SiZr", "space_group": "P-1", "property": "electric field gradients and quadrupole couplings", "method": {"name": "r²SCAN+rVV10", "program": "dft", "known_error": "In our tests on 74 crystals, 83 quadrupole couplings of various elements lay typically 10% from the measured ones, and within 25% four times in five, though small ones can be far off."}, "notes": ["The gradients are for atoms at rest. Vzz is the tensor's principal value of largest size. A coupling is the size of eQVzz/h, for the isotope's tabulated quadrupole moment Q (Stone, IAEA, INDC(NDS)-0833, 2021). A site's number counts its element's sites in the structure's order.", "Our tests had no ²H. Where water or a CH₃, NH₃ or NH₄ group turns, a measured coupling is an average, and can be far smaller.", "The remaining notes are on the crystal's structure and ground state.", "In a crystal of molecules, the gap in r²SCAN+rVV10 was typically 35 to 45% narrower than by G₀W₀ in our tests."], "caution": "Some of these results are doubtful; see the notes after them.", "structure": {"cell": {"a": 7.726, "b": 9.766, "c": 12.232, "alpha": 73.42, "beta": 77.12, "gamma": 67.69}, "sites": [["Zr", "2i", 0.1575, 0.0292, 0.2489], ["Si", "2i", 0.251, 0.3336, 0.2536], ["C", "2i", 0.0056, 0.2853, 0.1289], ["C", "2i", 0.0327, 0.3086, 0.2328], ["C", "2i", 0.089, 0.7534, 0.6781], ["C", "2i", 0.1339, 0.7846, 0.8467], ["C", "2i", 0.1592, 0.2818, 0.8116], ["C", "2i", 0.1928, 0.8075, 0.7275], ["C", "2i", 0.2243, 0.4108, 0.381], ["C", "2i", 0.3563, 0.0193, 0.3858], ["C", "2i", 0.3703, 0.2456, 0.8116], ["C", "2i", 0.3512, 0.4348, 0.1161], ["C", "2i", 0.389, 0.1257, 0.2828], ["C", "2i", 0.4254, 0.3868, 0.7575], ["C", "2i", 0.4373, 0.8713, 0.364], ["C", "2i", 0.4814, 0.1179, 0.7522], ["C", "2i", 0.4849, 0.0391, 0.1978], ["H", "2i", 0.077, 0.3754, 0.8542], ["H", "2i", 0.0988, 0.7596, 0.5873], ["H", "2i", 0.0819, 0.3129, 0.0448], ["H", "2i", 0.1258, 0.3167, 0.7234], ["H", "2i", 0.1806, 0.8189, 0.9083], ["H", "2i", 0.1151, 0.1838, 0.8553], ["H", "2i", 0.1401, 0.5313, 0.3682], ["H", "2i", 0.1587, 0.3494, 0.4577], ["H", "2i", 0.2946, 0.862, 0.6817], ["H", "2i", 0.2726, 0.5567, 0.0988], ["H", "2i", 0.2802, 0.0472, 0.4667], ["H", "2i", 0.3637, 0.3981, 0.3975], ["H", "2i", 0.346, 0.4754, 0.8052], ["H", "2i", 0.3918, 0.4333, 0.6691], ["H", "2i", 0.3495, 0.3917, 0.0432], ["H", "2i", 0.3998, 0.2055, 0.9012], ["H", "2i", 0.4335, 0.7679, 0.4256], ["H", "2i", 0.4241, 0.6379, 0.2436], ["H", "2i", 0.4733, 0.9161, 0.8918], ["H", "2i", 0.4976, 0.4199, 0.1188], ["Cl", "2i", 0.0261, 0.8422, 0.3806], ["Cl", "2i", 0.2184, 0.9311, 0.077]], "relaxed_in": "r²SCAN+rVV10", "starting_structure": "a measured one from the Crystallography Open Database"}, "values": {"sites": {"Zr": {"Vzz_1e21_V_per_m2": 3.18, "asymmetry": 0.38, "isotope": "91Zr", "quadrupole_coupling_size_MHz": 13.5, "highest_NQR_line_MHz": 3.95}, "Si": {"Vzz_1e21_V_per_m2": 2.74, "asymmetry": 0.77}, "C1": {"Vzz_1e21_V_per_m2": 2.04, "asymmetry": 0.22}, "C2": {"Vzz_1e21_V_per_m2": 2.96, "asymmetry": 0.71}, "C3": {"Vzz_1e21_V_per_m2": 2.06, "asymmetry": 0.43}, "C4": {"Vzz_1e21_V_per_m2": 2.5, "asymmetry": 0.26}, "C5": {"Vzz_1e21_V_per_m2": 0.81, "asymmetry": 0.39}, "C6": {"Vzz_1e21_V_per_m2": 2.67, "asymmetry": 0.18}, "C7": {"Vzz_1e21_V_per_m2": -0.79, "asymmetry": 0.41}, "C8": {"Vzz_1e21_V_per_m2": 1.97, "asymmetry": 0.36}, "C9": {"Vzz_1e21_V_per_m2": -0.7, "asymmetry": 0.99}, "C10": {"Vzz_1e21_V_per_m2": -0.9, "asymmetry": 0.24}, "C11": {"Vzz_1e21_V_per_m2": 2.9, "asymmetry": 0.74}, "C12": {"Vzz_1e21_V_per_m2": 0.55, "asymmetry": 0.51}, "C13": {"Vzz_1e21_V_per_m2": 2.42, "asymmetry": 0.13}, "C14": {"Vzz_1e21_V_per_m2": 2.74, "asymmetry": 0.14}, "C15": {"Vzz_1e21_V_per_m2": 2.09, "asymmetry": 0.29}, "H1": {"Vzz_1e21_V_per_m2": 2.8, "asymmetry": 0.03, "isotope": "2H", "quadrupole_coupling_size_MHz": 0.194, "highest_NQR_line_MHz": 0.147}, "H2": {"Vzz_1e21_V_per_m2": 2.84, "asymmetry": 0.07, "isotope": "2H", "quadrupole_coupling_size_MHz": 0.196, "highest_NQR_line_MHz": 0.151}, "H3": {"Vzz_1e21_V_per_m2": 2.95, "asymmetry": 0.06, "isotope": "2H", "quadrupole_coupling_size_MHz": 0.204, "highest_NQR_line_MHz": 0.156}, "H4": {"Vzz_1e21_V_per_m2": 2.8, "asymmetry": 0.04, "isotope": "2H", "quadrupole_coupling_size_MHz": 0.194, "highest_NQR_line_MHz": 0.147}, "H5": {"Vzz_1e21_V_per_m2": 2.9, "asymmetry": 0.05, "isotope": "2H", "quadrupole_coupling_size_MHz": 0.2, "highest_NQR_line_MHz": 0.153}, "H6": {"Vzz_1e21_V_per_m2": 2.76, "asymmetry": 0.03, "isotope": "2H", "quadrupole_coupling_size_MHz": 0.191, "highest_NQR_line_MHz": 0.144}, "H7": {"Vzz_1e21_V_per_m2": 2.83, "asymmetry": 0.03, "isotope": "2H", "quadrupole_coupling_size_MHz": 0.196, "highest_NQR_line_MHz": 0.148}, "H8": {"Vzz_1e21_V_per_m2": 2.82, "asymmetry": 0.02, "isotope": "2H", "quadrupole_coupling_size_MHz": 0.195, "highest_NQR_line_MHz": 0.147}, "H9": {"Vzz_1e21_V_per_m2": 2.92, "asymmetry": 0.04, "isotope": "2H", "quadrupole_coupling_size_MHz": 0.202, "highest_NQR_line_MHz": 0.154}, "H10": {"Vzz_1e21_V_per_m2": 2.83, "asymmetry": 0.02, "isotope": "2H", "quadrupole_coupling_size_MHz": 0.196, "highest_NQR_line_MHz": 0.148}, "H11": {"Vzz_1e21_V_per_m2": 2.85, "asymmetry": 0.07, "isotope": "2H", "quadrupole_coupling_size_MHz": 0.197, "highest_NQR_line_MHz": 0.152}, "H12": {"Vzz_1e21_V_per_m2": 2.86, "asymmetry": 0.02, "isotope": "2H", "quadrupole_coupling_size_MHz": 0.198, "highest_NQR_line_MHz": 0.149}, "H13": {"Vzz_1e21_V_per_m2": 2.81, "asymmetry": 0.03, "isotope": "2H", "quadrupole_coupling_size_MHz": 0.194, "highest_NQR_line_MHz": 0.147}, "H14": {"Vzz_1e21_V_per_m2": 2.79, "asymmetry": 0.03, "isotope": "2H", "quadrupole_coupling_size_MHz": 0.193, "highest_NQR_line_MHz": 0.146}, "H15": {"Vzz_1e21_V_per_m2": 2.86, "asymmetry": 0.02, "isotope": "2H", "quadrupole_coupling_size_MHz": 0.198, "highest_NQR_line_MHz": 0.149}, "H16": {"Vzz_1e21_V_per_m2": 2.67, "asymmetry": 0.03, "isotope": "2H", "quadrupole_coupling_size_MHz": 0.185, "highest_NQR_line_MHz": 0.14}, "H17": {"Vzz_1e21_V_per_m2": 2.98, "asymmetry": 0.05, "isotope": "2H", "quadrupole_coupling_size_MHz": 0.206, "highest_NQR_line_MHz": 0.157}, "H18": {"Vzz_1e21_V_per_m2": 2.79, "asymmetry": 0.03, "isotope": "2H", "quadrupole_coupling_size_MHz": 0.193, "highest_NQR_line_MHz": 0.146}, "H19": {"Vzz_1e21_V_per_m2": 2.87, "asymmetry": 0.06, "isotope": "2H", "quadrupole_coupling_size_MHz": 0.198, "highest_NQR_line_MHz": 0.151}, "H20": {"Vzz_1e21_V_per_m2": 2.87, "asymmetry": 0.03, "isotope": "2H", "quadrupole_coupling_size_MHz": 0.198, "highest_NQR_line_MHz": 0.15}, "Cl1": {"Vzz_1e21_V_per_m2": 7.81, "asymmetry": 0.7, "Vzz_axis": "towards a neighbouring Zr", "isotope": "35Cl", "quadrupole_coupling_size_MHz": 15.4, "highest_NQR_line_MHz": 8.32}, "Cl2": {"Vzz_1e21_V_per_m2": 8.21, "asymmetry": 0.81, "Vzz_axis": "towards a neighbouring Zr", "isotope": "35Cl", "quadrupole_coupling_size_MHz": 16.2, "highest_NQR_line_MHz": 8.94}}}, "ground_state": {"method": "r²SCAN+rVV10", "program": "dft", "energy_above_hull_meV_per_atom": 93, "magnetic_order": "none"}, "notes_on_the_results": {"notes": ["By Löwdin's projections, Cl1's p orbital along the axis of Vzz holds 1.72 electrons, and the two across it 1.88 each on average; Cl2's p orbital along the axis of Vzz holds 1.71 electrons, and the two across it 1.88 each on average. These counts move charge from anions to cations, so they compare only between sites with like neighbours, and to about 0.03 electron. In our tests an imbalance of under 0.2 electron followed the gradient poorly.", "Where the asymmetry is near 1, Vzz's sign and axis say little."]}, "run_times": {"this_property": ["r²SCAN+rVV10 single point with electric field gradients (78 atoms, 60 k-points): 34 s on 16 vCPUs (Intel Xeon).", "r²SCAN+rVV10 single point (78 atoms, 60 k-points): 38 s on 16 vCPUs (AMD EPYC).", "Together these used 19 vCPU-minutes."]}}